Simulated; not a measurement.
{"formula": "BaCa(CO3)2", "space_group": "P321", "property": "Seebeck coefficient against doping and temperature", "of": {"carriers": "electrons"}, "method": {"name": "Boltzmann equation at a constant relaxation time, on HSE06's bands with spin–orbit coupling, as our own script fitted them to its levels and r²SCAN's", "program": "The DFT code and BoltzTraP2 26.3.1", "known_error": "In our only tests with gaps over 1 eV in r²SCAN, on three oxides and TiCoSb, whose gaps reach 2.2 eV, it fell short of all 14 measured coefficients, typically by a third."}, "notes": ["BoltzTraP2 interpolated the bands from 49 k-points that symmetry leaves distinct, and misses further points near the edges by about 1 meV.", "Each mass is that of one parabolic band with as many electrons and the same conductivity or Seebeck coefficient.", "The values without an axis are for grains of all orientations side by side.", "While one sign of carrier conducts, the coefficient depends on how the relaxation time changes with energy, and not on its length. The second set of values has scattering in proportion to the density of states, which in doped crystals missed measurements by more, nearly always falling short, and sometimes had the wrong sign.", "The highest power factor is sought among the dopings of 10¹⁷ to 10²¹ per cm³ that give the coefficient the carriers' own sign, and leave the Fermi level within 0.5 eV of the gap.", "Doping only moves the Fermi level in the static crystal's bands, which is crude at 10²¹ per cm³. Phonon drag and polarons are left out, and whether the crystal can be so doped or so heated isn't calculated.", "The remaining notes are on the crystal's structure and ground state.", "The gap in r²SCAN is typically 20 to 30% too narrow, by our tests."], "structure": {"cell": {"a": 8.69, "c": 6.125}, "sites": [["Ba", "3e", 0.3122, 0, 0], ["Ca", "3f", 0.6387, 0, 0.5], ["C", "2c", 0, 0, 0.2656], ["C", "2d", "1/3", "2/3", 0.1833], ["C", "2d", "1/3", "2/3", 0.6439], ["O", "6g", 0.0051, 0.8547, 0.2593], ["O", "6g", 0.1791, 0.6539, 0.1807], ["O", "6g", 0.1902, 0.5139, 0.6401]], "relaxed_in": "r²SCAN", "starting_structure": "a measured one from the Crystallography Open Database"}, "values": {"net_doping_per_cm3": [1e+18, 1e+19, 1e+20, 1e+21], "seebeck_coefficient_microvolt_per_K": {"300 K": [-494, -298, -124, -27], "600 K": [-584, -387, -198, -50], "900 K": [-634, -436, -242, -71]}, "seebeck_coefficient_with_scattering_by_density_of_states_microvolt_per_K": {"300 K": [-442, -249, -87, -4], "600 K": [-532, -336, -151, -16], "900 K": [-582, -385, -193, -33]}, "seebeck_coefficient_by_axis_microvolt_per_K": {"a": {"300 K": [-493, -298, -123, -22], "600 K": [-583, -385, -196, -37], "900 K": [-628, -430, -235, -51]}, "c": {"300 K": [-495, -299, -125, -35], "600 K": [-588, -391, -203, -70], "900 K": [-645, -447, -255, -97]}}, "conductivity_over_relaxation_time_1e18_per_ohm_m_s": {"300 K": [0.027, 0.27, 2.6, 22], "600 K": [0.026, 0.26, 2.5, 20], "900 K": [0.024, 0.24, 2.4, 19]}, "conductivity_over_relaxation_time_by_axis_1e18_per_ohm_m_s": {"a": {"300 K": [0.027, 0.26, 2.6, 20], "600 K": [0.025, 0.25, 2.4, 18], "900 K": [0.023, 0.23, 2.2, 16]}, "c": {"300 K": [0.029, 0.28, 2.8, 25], "600 K": [0.027, 0.27, 2.7, 24], "900 K": [0.026, 0.26, 2.6, 24]}}, "fermi_level_above_the_conduction_band_bottom_eV": {"300 K": [-0.08, -0.02, 0.07, 0.32], "600 K": [-0.22, -0.1, 0.04, 0.31], "900 K": [-0.38, -0.21, -0.01, 0.29]}, "conductivity_mass_in_electron_masses": {"300 K": [1.0, 1.0, 1.1, 1.3], "600 K": [1.1, 1.1, 1.1, 1.4], "900 K": [1.2, 1.2, 1.2, 1.5]}, "seebeck_mass_in_electron_masses": {"300 K": [1.0, 1.0, 1.0, 0.91], "600 K": [1.0, 1.0, 1.0, 0.84], "900 K": [0.99, 0.99, 0.99, 0.81]}, "highest_power_factor_over_relaxation_time_1e10_W_per_m_K2_s": {"300 K": 4.1, "600 K": 11, "900 K": 16}, "doping_at_that_power_factor_per_cm3": {"300 K": 8e+19, "600 K": 2e+20, "900 K": 3e+20}, "seebeck_coefficient_at_that_power_factor_microvolt_per_K": {"300 K": -136, "600 K": -143, "900 K": -161}, "gap_of_these_bands_eV": 6.1}, "ground_state": {"method": "r²SCAN", "program": "dft", "energy_above_hull_meV_per_atom": 0, "magnetic_order": "none"}, "notes_on_the_results": {"notes": ["The bands are r²SCAN's, corrected by a fit to HSE06's own levels at 33 k-points. Near the edges the fit misses a point that is left out of it by about 1 meV, on average.", "The bands have a gap of 6.10 eV, against a gap of 4.79 eV in r²SCAN with spin–orbit coupling.", "Within 0.3 eV of their bottom, the conduction bands have minima at Γ (one valley)."]}, "run_times": {"this_property": ["r²SCAN+SOC single point with band energies, 3 runs (30 atoms, 36 k-points): from 30 s (bands at 3 k-points) to 81 s (bands at 53 k-points) on 16 vCPUs (AMD EPYC), summing to 2.6 min.", "Gaussian-process model of a hybrid's correction to the bands, 3 runs: 1 to 2 s each on 4 vCPUs (AMD EPYC), summing to 5 s.", "HSE06+SOC single point with band energies, 3 runs (30 atoms, 9 k-points, light settings): from 3.3 min (bands at 9 k-points) to 4.4 min (bands at 12 k-points) on 32 vCPUs (AMD EPYC), summing to 11 min.", "BoltzTraP2, band interpolation and Boltzmann transport (30 atoms, 26 bands, 49 irreducible k-points): 6 s on 4 vCPUs (AMD EPYC).", "BoltzTraP2, band interpolation and search for valleys (30 atoms, 26 bands, 49 irreducible k-points): 2 s on 4 vCPUs (AMD EPYC).", "Together these used 6.8 vCPU-hours."]}}